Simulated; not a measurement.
{"formula": "Ag2ZnAlF7", "space_group": "Imma", "property": "infrared spectrum", "method": {"name": "r²SCAN, from the harmonic vibrations at Γ and the Born charges", "program": "dft", "known_error": "In our tests of r²SCAN on 200 measured infrared and Raman lines of 41 crystals, half of the frequencies were within 1.6% and nine in ten within 7%, soft ones worst, but no intensity was compared with a measurement."}, "notes": ["By symmetry, the optical modes are 6Ag + 4B1g + 5B2g + 6B3g, seen in Raman spectra alone; 13B1u + 11B2u + 10B3u, seen in infrared spectra alone; and 8Au, seen in neither.", "Only a few kinds of bond are examined in naming a mode's motion, so it may also stretch others.", "The lines are at their harmonic, transverse frequencies, and a negative one is imaginary. Stability away from Γ wasn't calculated. Intensities are areas, averaged over directions and for a mole of the formula as it's written. A relative one has the largest as 100, and is null where symmetry forbids the line. Brackets give the direction of the field that is absorbed. Only the main shares of the kinetic energy are given.", "The remaining notes are on the crystal's structure and ground state.", "r²SCAN puts Cu's and Ag's filled d levels too high, so such a compound's gap is typically 1 to 2 eV too narrow, and can close."], "caution": "Some of these results are doubtful; see the notes after them.", "structure": {"cell": {"a": 7.204, "b": 10.119, "c": 7.611}, "sites": [["Ag", "4a", 0, 0, 0], ["Ag", "4c", 0.25, 0.25, 0.25], ["Zn", "4d", 0.25, 0.25, 0.75], ["Al", "4b", 0, 0, 0.5], ["F", "4e", 0, 0.25, 0.8639], ["F", "8h", 0, 0.0868, 0.2893], ["F", "16j", 0.1801, 0.1105, 0.5718]], "relaxed_in": "r²SCAN", "starting_structure": "a calculated one from the Materials Cloud three-dimensional crystals database, as copied in the data set Massive Atomic Diversity"}, "values": {"infrared_active_lines": 34, "strongest_line_cm-1": 530, "its_intensity_km_per_mol": 450, "total_intensity_km_per_mol": 2838, "highest_polar_longitudinal_frequency_cm-1": 681, "lines": [{"frequency_cm-1": -16, "symmetry": "B1g", "relative_intensity": null, "raman_active": true, "kinetic_energy": "F 100%"}, {"frequency_cm-1": -12, "symmetry": "B3u (∥ a)", "relative_intensity": 0, "raman_active": false, "kinetic_energy": "Ag 97%"}, {"frequency_cm-1": -4, "symmetry": "B1u (∥ c)", "relative_intensity": 4, "raman_active": false, "kinetic_energy": "Ag 86%"}, {"frequency_cm-1": 42, "symmetry": "B2u (∥ b)", "relative_intensity": 4, "raman_active": false, "kinetic_energy": "Ag 82%"}, {"frequency_cm-1": 47, "symmetry": "B1u (∥ c)", "relative_intensity": 3, "raman_active": false, "kinetic_energy": "Ag 87%"}, {"frequency_cm-1": 52, "symmetry": "Au", "relative_intensity": null, "raman_active": false, "kinetic_energy": "Ag 80%, F 15%"}, {"frequency_cm-1": 64, "symmetry": "Au", "relative_intensity": null, "raman_active": false, "kinetic_energy": "Ag 97%"}, {"frequency_cm-1": 67, "symmetry": "B3u (∥ a)", "relative_intensity": 0, "raman_active": false, "kinetic_energy": "Ag 93%"}, {"frequency_cm-1": 68, "symmetry": "B2u (∥ b)", "relative_intensity": 0, "raman_active": false, "kinetic_energy": "Ag 70%, F 22%"}, {"frequency_cm-1": 71, "symmetry": "B1u (∥ c)", "relative_intensity": 0, "raman_active": false, "kinetic_energy": "Ag 83%"}, {"frequency_cm-1": 84, "symmetry": "B3g", "relative_intensity": null, "raman_active": true, "kinetic_energy": "F 100%"}, {"frequency_cm-1": 86, "symmetry": "B2u (∥ b)", "relative_intensity": 7, "raman_active": false, "kinetic_energy": "Ag 49%, Zn 24%, F 23%"}, {"frequency_cm-1": 95, "symmetry": "B3u (∥ a)", "relative_intensity": 1, "raman_active": false, "kinetic_energy": "Zn 47%, Ag 41%"}, {"frequency_cm-1": 108, "symmetry": "B1u (∥ c)", "relative_intensity": 3, "raman_active": false, "kinetic_energy": "Ag 44%, Zn 26%, F 26%"}, {"frequency_cm-1": 133, "symmetry": "B2u (∥ b)", "relative_intensity": 6, "raman_active": false, "kinetic_energy": "F 56%, Ag 36%"}, {"frequency_cm-1": 133, "symmetry": "B2g", "relative_intensity": null, "raman_active": true, "kinetic_energy": "F 100%"}, {"frequency_cm-1": 133, "symmetry": "Ag", "relative_intensity": null, "raman_active": true, "kinetic_energy": "F 100%"}, {"frequency_cm-1": 136, "symmetry": "B1g", "relative_intensity": null, "raman_active": true, "kinetic_energy": "F 100%"}, {"frequency_cm-1": 137, "symmetry": "B3u (∥ a)", "relative_intensity": 5, "raman_active": false, "kinetic_energy": "Zn 52%, F 34%"}, {"frequency_cm-1": 138, "symmetry": "Au", "relative_intensity": null, "raman_active": false, "kinetic_energy": "Zn 40%, F 34%"}, {"frequency_cm-1": 142, "symmetry": "B1u (∥ c)", "relative_intensity": 11, "raman_active": false, "kinetic_energy": "F 56%, Ag 37%"}, {"frequency_cm-1": 150, "symmetry": "B3g", "relative_intensity": null, "raman_active": true, "kinetic_energy": "F 100%"}, {"frequency_cm-1": 161, "symmetry": "B1u (∥ c)", "relative_intensity": 9, "raman_active": false, "kinetic_energy": "Zn 54%, F 35%"}, {"frequency_cm-1": 162, "symmetry": "B3u (∥ a)", "relative_intensity": 42, "raman_active": false, "kinetic_energy": "F 60%, Zn 29%"}, {"frequency_cm-1": 167, "symmetry": "B2g", "relative_intensity": null, "raman_active": true, "kinetic_energy": "F 100%"}, {"frequency_cm-1": 170, "symmetry": "Au", "relative_intensity": null, "raman_active": false, "kinetic_energy": "F 47%, Zn 42%"}, {"frequency_cm-1": 179, "symmetry": "B2u (∥ b)", "relative_intensity": 33, "raman_active": false, "kinetic_energy": "F 77%, Zn 17%"}, {"frequency_cm-1": 204, "symmetry": "Au", "relative_intensity": null, "raman_active": false, "kinetic_energy": "F 99%"}, {"frequency_cm-1": 206, "symmetry": "B3u (∥ a)", "relative_intensity": 8, "raman_active": false, "kinetic_energy": "F 72%, Zn 26%"}, {"frequency_cm-1": 215, "symmetry": "Ag", "relative_intensity": null, "raman_active": true, "kinetic_energy": "F 100%"}, {"frequency_cm-1": 231, "symmetry": "B2u (∥ b)", "relative_intensity": 0, "raman_active": false, "kinetic_energy": "F 88%"}, {"frequency_cm-1": 242, "symmetry": "B1u (∥ c)", "relative_intensity": 9, "raman_active": false, "kinetic_energy": "F 82%"}, {"frequency_cm-1": 245, "symmetry": "Au", "relative_intensity": null, "raman_active": false, "kinetic_energy": "F 92%"}, {"frequency_cm-1": 250, "symmetry": "B3u (∥ a)", "relative_intensity": 1, "raman_active": false, "kinetic_energy": "F 93%"}, {"frequency_cm-1": 267, "symmetry": "B2u (∥ b)", "relative_intensity": 37, "raman_active": false, "kinetic_energy": "F 68%, Zn 27%"}, {"frequency_cm-1": 280, "symmetry": "B3g", "relative_intensity": null, "raman_active": true, "kinetic_energy": "F 100%"}, {"frequency_cm-1": 280, "symmetry": "B1g", "relative_intensity": null, "raman_active": true, "kinetic_energy": "F 100%"}, {"frequency_cm-1": 287, "symmetry": "B1u (∥ c)", "relative_intensity": 14, "raman_active": false, "kinetic_energy": "F 73%, Zn 21%"}, {"frequency_cm-1": 306, "symmetry": "B1u (∥ c)", "relative_intensity": 17, "raman_active": false, "kinetic_energy": "Zn 56%, F 43%"}, {"frequency_cm-1": 325, "symmetry": "Ag", "relative_intensity": null, "raman_active": true, "kinetic_energy": "F 100%"}, {"frequency_cm-1": 328, "symmetry": "B2g", "relative_intensity": null, "raman_active": true, "kinetic_energy": "F 100%"}, {"frequency_cm-1": 336, "symmetry": "Ag", "relative_intensity": null, "raman_active": true, "kinetic_energy": "F 100%"}, {"frequency_cm-1": 339, "symmetry": "B3g", "relative_intensity": null, "raman_active": true, "kinetic_energy": "F 100%"}, {"frequency_cm-1": 343, "symmetry": "B2g", "relative_intensity": null, "raman_active": true, "kinetic_energy": "F 100%"}, {"frequency_cm-1": 359, "symmetry": "B1u (∥ c)", "relative_intensity": 15, "raman_active": false, "kinetic_energy": "F 68%, Al 28%"}, {"frequency_cm-1": 364, "symmetry": "B2u (∥ b)", "relative_intensity": 0, "raman_active": false, "kinetic_energy": "F 74%, Al 21%"}, {"frequency_cm-1": 389, "symmetry": "B3g", "relative_intensity": null, "raman_active": true, "kinetic_energy": "F 100%", "motion": "stretches Al–F"}, {"frequency_cm-1": 400, "symmetry": "B2u (∥ b)", "relative_intensity": 9, "raman_active": false, "kinetic_energy": "F 56%, Al 35%"}, {"frequency_cm-1": 412, "symmetry": "B1u (∥ c)", "relative_intensity": 6, "raman_active": false, "kinetic_energy": "F 61%, Al 29%"}, {"frequency_cm-1": 419, "symmetry": "B1g", "relative_intensity": null, "raman_active": true, "kinetic_energy": "F 100%", "motion": "stretches Al–F"}, {"frequency_cm-1": 420, "symmetry": "Ag", "relative_intensity": null, "raman_active": true, "kinetic_energy": "F 100%"}, {"frequency_cm-1": 427, "symmetry": "B3u (∥ a)", "relative_intensity": 27, "raman_active": false, "kinetic_energy": "F 87%"}, {"frequency_cm-1": 443, "symmetry": "B3u (∥ a)", "relative_intensity": 40, "raman_active": false, "kinetic_energy": "F 53%, Al 37%"}, {"frequency_cm-1": 446, "symmetry": "Au", "relative_intensity": null, "raman_active": false, "kinetic_energy": "F 58%, Al 32%"}, {"frequency_cm-1": 530, "symmetry": "B2u (∥ b)", "relative_intensity": 17, "raman_active": false, "kinetic_energy": "Al 58%, F 42%", "motion": "stretches Al–F"}, {"frequency_cm-1": 530, "symmetry": "B1u (∥ c)", "relative_intensity": 100, "raman_active": false, "kinetic_energy": "Al 56%, F 44%", "motion": "stretches Al–F"}, {"frequency_cm-1": 538, "symmetry": "B2g", "relative_intensity": null, "raman_active": true, "kinetic_energy": "F 100%"}, {"frequency_cm-1": 571, "symmetry": "B3g", "relative_intensity": null, "raman_active": true, "kinetic_energy": "F 100%", "motion": "stretches Al–F"}, {"frequency_cm-1": 599, "symmetry": "Ag", "relative_intensity": null, "raman_active": true, "kinetic_energy": "F 100%", "motion": "stretches Al–F"}, {"frequency_cm-1": 602, "symmetry": "B2u (∥ b)", "relative_intensity": 94, "raman_active": false, "kinetic_energy": "Al 50%, F 49%", "motion": "stretches Al–F"}, {"frequency_cm-1": 607, "symmetry": "B1u (∥ c)", "relative_intensity": 16, "raman_active": false, "kinetic_energy": "Al 52%, F 48%", "motion": "stretches Al–F"}, {"frequency_cm-1": 617, "symmetry": "Au", "relative_intensity": null, "raman_active": false, "kinetic_energy": "F 51%, Al 49%", "motion": "stretches Al–F"}, {"frequency_cm-1": 621, "symmetry": "B3u (∥ a)", "relative_intensity": 90, "raman_active": false, "kinetic_energy": "F 55%, Al 45%", "motion": "stretches Al–F"}]}, "ground_state": {"method": "r²SCAN", "program": "dft", "energy_above_hull_meV_per_atom": 1, "magnetic_order": "none"}, "notes_on_the_results": {"notes": ["The second strongest line, at 602 cm⁻¹, is 94% as strong as the strongest, so a small error could make them change places.", "The Born charges, as means over directions and each element's atoms, are 1.37 for Ag, 2.31 for Zn, 3.03 for Al and −1.16 for F. A line's dipole needn't follow from the mean Born charges, since their principal values run from −1.52 to −0.89 for F.", "The lowest vibration at Γ, at 16i cm⁻¹, is too near zero to tell whether the crystal would distort."]}, "run_times": {"this_property": ["r²SCAN DFPT Γ-point phonons, permittivity and Born charges with their ground state (22 atoms, 72 k-points, further k-points of its own for the field's response): 2.7 min on 16 vCPUs (AMD EPYC)."]}}